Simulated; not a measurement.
{"formula": "Sc6C2NS3", "space_group": "C2/m", "property": "relaxed structure and formation energy", "method": {"name": "r²SCAN", "program": "dft", "known_error": "On compounds other than oxides and halides in our tests, it missed measured formation enthalpies by 0.06 eV per atom and volumes by 1.6% on average. Its competing phases and elements may have used any of our builds. Put on one zero, their energies agreed within 0.13 meV per atom in nine of ten, but about one magnetic run in fifty ended in another state."}, "notes": ["A learned potential took the relaxation's first steps, and DFT finished it. No distortion of lower symmetry was looked for, except any that an order of spins or orbitals brings, so the crystal may be unstable against one.", "The hull is built from a list of measured and predicted phases of these elements, in the same method. Most of those were relaxed by a learned potential and then loosely by DFT, which in a few left the potential's cell as it was.", "In our tests the cohesive energies of 22 transition metals missed by 0.4 eV per atom on average, and a compound carries its elements' errors in proportion.", "The states at the Fermi level are averaged over about 0.1 eV.", "A label such as Sc1 counts that element's sites, in the structure's order.", "The formation energy is relative to hcp Sc (ferromagnetic in r²SCAN, unlike the real metal; the moments lower that metal by about 40 meV per Sc atom), graphite, N₂ molecules and orthorhombic S₈.", "Our list of phases has no other structure of this formula, so none was compared."], "values": {"formation_energy_eV_per_atom": -1.765, "energy_above_hull_meV_per_atom": 4, "cohesive_energy_eV_per_atom": 6.19, "band_gap_eV": 0.0, "states_at_fermi_level_per_eV_per_atom": 0.18, "unenhanced_sommerfeld_coefficient_mJ_per_K2_per_mol_of_atoms": 0.42, "density_g_per_cm3": 3.76, "volume_Å3_per_atom": 14.88, "magnetic_order": "none", "dimensions_of_bonding": 3, "is_polar": false, "nearest_neighbours_Å": {"Sc–C": 2.32, "Sc–N": 2.32, "Sc–S": 2.62}, "neighbours": {"Sc1": "1 N at 2.32 Å, 2 C at 2.32 Å, 3 S at 2.62 Å and 9 Sc (3 at 3.13 and 6 at 3.42 Å) [ScNC₂S₃ octahedron, angles 82 to 95°]", "Sc2": "2 C at 2.32 Å, 1 N at 2.32 Å, 3 S at 2.62 Å and 9 Sc (3 at 3.13 and 6 at 3.42 Å) [ScC₂NS₃ octahedron, angles 82 to 95°]", "C": "6 Sc at 2.32 Å", "N": "6 Sc at 2.32 Å", "S1": "6 Sc at 2.62 Å", "S2": "6 Sc at 2.62 Å"}, "lowest_mixture_of_other_formulas": [{"formula": "Sc3CS2", "space_group": "C2/m", "share_of_atoms": 0.5, "formation_energy_eV_per_atom": -1.777, "structure_is_by_analogy": true}, {"formula": "Sc2CS", "space_group": "R-3m", "share_of_atoms": 0.333, "formation_energy_eV_per_atom": -1.551, "structure_is_from": "Alexandria"}, {"formula": "ScN", "space_group": "Fm-3m", "share_of_atoms": 0.167, "formation_energy_eV_per_atom": -2.18, "structure_is_from": "the Materials Project"}], "energy_above_that_mixture_meV_per_atom": 4}, "structure": {"cell": {"a": 5.931, "b": 10.272, "c": 6.187, "beta": 108.62}, "sites": [["Sc", "4i", 0.2643, 0, 0.7926], ["Sc", "8j", 0.2356, 0.1667, 0.2071], ["C", "4g", 0, 0.3332, 0], ["N", "2a", 0, 0, 0], ["S", "2d", 0, 0.5, 0.5], ["S", "4h", 0, 0.1667, 0.5]], "relaxed_in": "r²SCAN", "before_relaxation": {"source": "a calculated one from the Alexandria database", "space_group": "C2/m", "cell": {"a": 5.944, "b": 10.288, "c": 6.209, "beta": 108.61}, "sites": [["Sc", "4i", 0.2643, 0, 0.7924], ["Sc", "8j", 0.2357, 0.1666, 0.2071], ["C", "4g", 0, 0.3332, 0], ["N", "2a", 0, 0, 0], ["S", "2d", 0, 0.5, 0.5], ["S", "4h", 0, 0.1668, 0.5]]}}, "notes_on_the_results": {"notes": ["Through its 2 C, 1 N and 3 S, each Sc shares edges with 12 Sc, and corners with 6 Sc (Sc–C/N/S–Sc 180°).", "No lower state came from starting with parallel spins."]}, "run_times": {"relaxation_and_ground_state": ["The learned potential PET-MAD, first guess at the structure, which DFT may not use (12 atoms): 13 s on 4 vCPUs (AMD EPYC).", "r²SCAN single point, 2 runs (12 atoms): 12 s (192 k-points, light settings) and 14 s (60 k-points, spin-polarised) on 4 vCPUs (AMD EPYC).", "r²SCAN single point, 3 runs (12 atoms): from 9 s (192 k-points, spin-polarised, light settings) to 19 s (567 k-points) on 16 vCPUs (AMD EPYC), summing to 38 s.", "r²SCAN relaxation (12 atoms, 240 k-points, 5 steps): 12 s on 16 vCPUs (AMD EPYC).", "r²SCAN single point with band energies (12 atoms, 256 k-points, bands at 366 k-points): 21 s on 16 vCPUs (AMD EPYC).", "Together these used 22 vCPU-minutes."]}}